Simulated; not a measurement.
{"formula": "CaAlO(BO3)", "space_group": "Ccc2", "property": "surface energy and band edges", "of": {"face": "(1 3 0)", "termination": "O, with Ca (out of CaB) at 0.50 Å, B (out of CaB) at 1.25 Å, O at 1.57 Å and 3 O at 1.86 Å beneath it as cut"}, "method": {"name": "r²SCAN on a slab, with HSE06 for the band edges that are marked so", "program": "dft", "known_error": "In our tests on ten faces, ionisation energies were on average 0.4 eV off in HSE06 and 0.8 in r²SCAN, and up to 1.1 and 1.7 too low (MgO), and seven faces' affinities 0.3 and 0.4 eV off on average, and up to 0.9 and 1.2; the surface energy is untested."}, "notes": ["The band edges are the crystal's own, and leave out the face's states in the gap.", "The cut isn't flat, but goes round some atoms.", "The cut breaks 12.0 Ca–O (2.33 to 2.35 Å) bonds per nm², for the two new faces together.", "The slab is bare and stoichiometric. A learned potential (PET-OMat) chose its cut and starting positions, from which r²SCAN relaxed it, with its middle held. A reconstruction may have been missed.", "The remaining notes are on the crystal's structure and ground state.", "The gap in r²SCAN is typically 20 to 30% too narrow, by our tests."], "values": {"surface_energy_J_per_m2": 0.86, "ionisation_energy_eV": 6.93, "electron_affinity_eV": 1.47, "ionisation_energy_hse06_eV": 7.76, "electron_affinity_hse06_eV": 1.18, "gap_at_face_eV": 3.93, "filled_surface_states_above_valence_top_eV": 1.3, "empty_surface_states_below_conduction_bottom_eV": 0.23, "tensile_surface_stress_averaged_over_directions_N_per_m": -0.2, "outer_atoms_move_out_from_slab_middle_A": {"O": 0.05}}, "structure": {"cell": {"a": 8.259, "b": 15.232, "c": 5.751}, "sites": [["Ca", "8d", 0.1426, 0.093, 0], ["Al", "8d", 0.0136, 0.294, 0.2713], ["B", "8d", 0.2368, 0.39, 0.5342], ["O", "8d", 0.0316, 0.2332, 0.018], ["O", "8d", 0.131, 0.0579, 0.5632], ["O", "8d", 0.1511, 0.3671, 0.7316], ["O", "8d", 0.1881, 0.3611, 0.3169]], "relaxed_in": "r²SCAN", "starting_structure": "a measured one from the Crystallography Open Database", "slab": {"atoms": 140, "thickness_A": 21.6, "surface_cell": {"a": 5.75, "b": 14.54, "gamma": 90.0}}}, "ground_state": {"method": "r²SCAN", "program": "dft", "energy_above_hull_meV_per_atom": 10, "magnetic_order": "none"}, "notes_on_the_results": {"notes": ["Another cut of this face gives 0.89 J/m²."]}, "run_times": {"this_property": ["The learned potential PET-OMat, first guess at the structure, which DFT may not use (28 atoms): 11 s on 4 vCPUs (AMD EPYC).", "The learned potential PET-OMat, screening and relaxations of candidate slabs, 4 runs: from 3.7 min (at most 128 atoms, 1 face) to 15 min (at most 128 atoms, 13 faces) on 16 vCPUs (AMD EPYC), summing to 32 min.", "r²SCAN relaxation in a fixed cell (56 atoms, 6 k-points, cell with vacuum, 5 steps): 4 s on one H100 GPU.", "r²SCAN relaxation in a fixed cell, 7 runs (6 k-points, cell with vacuum): from 31 s (56 atoms, 5 steps) to 1.9 min (140 atoms, 7 steps) on 16 vCPUs (AMD EPYC), summing to 7.4 min.", "r²SCAN single point, 5 runs: from 18 s (28 atoms, 48 k-points) to 90 s (56 atoms, 12 k-points, cell with vacuum) on 4 vCPUs, summing to 3.7 min.", "r²SCAN single point, 10 runs (cell with vacuum): from 18 s (56 atoms, 6 k-points) to 89 s (140 atoms, 8 k-points) on 16 vCPUs (AMD EPYC), summing to 6.8 min.", "r²SCAN single point with band energies, 4 runs (cell with vacuum): from 93 s (84 atoms, 12 k-points, bands at 22 k-points) to 4.5 min (140 atoms, 8 k-points, bands at 18 k-points) on 16 vCPUs (AMD EPYC), summing to 12 min.", "r²SCAN single point with band energies, 2 runs (28 atoms, bands at 1 k-point): 20 s (24 k-points) and 22 s (32 k-points) on 4 vCPUs (AMD EPYC).", "HSE06 single point (28 atoms, 24 k-points): 25 s on 16 vCPUs (AMD EPYC).", "HSE06 single point, 4 runs (cell with vacuum): from 8.3 min (56 atoms, 6 k-points) to 47 min (84 atoms, 3 k-points) on 16 vCPUs (AMD EPYC), summing to 1.9 h.", "Together these used 46 vCPU-hours and 4 s of an H100.", "These runs were for 4 cuts of its faces together."]}}